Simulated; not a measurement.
{"fragment": "HCOOH", "formula": "CH2O2", "covered_by": "O*, 12 in the cell, or 11.8 a nm²", "face": "Ru(0001)", "about": "Part of a network of reactions for the thermal atomic layer deposition of Ru on itself. The slab was cut from the crystal at rev-vdW-DF2's lattice (a = 2.711, c = 4.276 Å), and is 6.4 Å thick, with its lowest 50% of atoms held. In rev-vdW-DF2's tests of this slab with Cl, CO and an adatom, a finer k-mesh than the energies' moved an energy of adsorption by up to 0.01 eV (0.5%), a wider cell (where the site was the same) by 0.01 eV (0.6%), and more held layers by 0.07 eV (3.3%), where the percentages are of those energies' mean size.", "method": "Plane-wave PAW DFT in our DFT code. rev-vdW-DF2 made the structures and vibrations, from starts that learned potentials proposed, and r²SCAN+rVV10, optB88-vdW and RPBE are single points on those structures. optB88-vdW is close kin to rev-vdW-DF2, so their agreement shows little. RPBE has no dispersion, so it binds large fragments too weakly, to the slab and to each other. A star marks what is adsorbed. Energies are electronic, with no zero-point energy unless they say so. PET-MAD ran with D3 dispersion. The slab is Ru64, with its lowest 32 atoms held, in a cell of 1.02 nm² by 25 Å, with a dipole correction. Its k-mesh is 2×2 shifted for structures and 3×3 shifted for energies, which are extrapolated from a Gaussian smearing of 0.2 eV. Each energy had a search for lower electronic states. rev-vdW-DF2's also tested for a magnet, and the other methods have spin only where it found one. In a bond or a structure the slab's atoms are marked (s) and the layer's (l), and z is from the slab's highest atom under the layer alone. Atoms count as bonded within 1.22 times the sum of their covalent radii plus 0.1 Å, and hollows of different stacking aren't told apart. Wavenumbers are with the slab held still, so by the reduced mass the stretch of a bond to one of its atoms is too low, by up to about half where that atom is much the lighter. The layer is held still too, so the stretch of a heavy atom's bond to one of its light atoms can be several times too low. The layer's copies are spectators, and whatever the equation names is added to them. Every structure has that same count, which stay whole on the slab but are arranged anew, and its energy is taken against the layer alone, as its own search arranged it, which needn't be the lowest way. What is added can squeeze the spectators into the rest of a small cell, which can cost more than on a wide face at this coverage. Only a metal atom that is added, bare or in a complex, may bond to spectators, and not if one of its ligands is their like. Any other bond to one counts as another species, and so as another step. Whether such a layer would form, or last at a process's temperature, isn't tested here.", "the_layer_alone_in_rev-vdW-DF2": {"copies_by_their_bonds": {"O to 3 Ru": 12}}, "known_errors": ["Against 9 binding energies of H, O and small molecules on Ru, Rh and Ir, derived from measurements, the mean absolute error was 0.33 eV (29% of the mean size) in rev-vdW-DF2, 0.49 (43%) in r²SCAN+rVV10, 0.33 (29%) in optB88-vdW and 0.29 (25%) in RPBE. In rev-vdW-DF2, all of them were too strong. RPBE's error is mostly that of NH₃ and two alkanes, which it binds too weakly or not at all. In rev-vdW-DF2, 7 differences between them of over 0.2 eV (0.61 on average) were 25% off, and 100% had the right sign. So rev-vdW-DF2 missed our pass mark (0.2 eV and 25%, with differences under 50% off and 85% right in sign). Trends between faces are barely tested. No measured case had a halogen, a precursor or a large ligand, or was on Mo or a compound.", "That check is of clean faces. Among spectators only two values were checked, water's binding among O on Ru and CO's barrier to burning among O on Rh (with 0.44 of a layer, against the measured 0.5), and the mean absolute error was 0.18 eV (20% of the mean size) in rev-vdW-DF2, 0.33 (37%) in r²SCAN+rVV10, 0.18 (21%) in optB88-vdW and 0.27 (30%) in RPBE. These are too few for a pass.", "A lower arrangement may exist. A fragment that is no step's reactant has seldom had such a start.", "Of 161 random states and tops on covered faces, a search twice as long from another seed found one lower by over 0.1 eV for 29 (18%), by 1.12 eV at most, and only a higher one for 25. It found one for 1 of the 2 that had none.", "In 14 random cases with no spin in the narrower cells, VASP's r²SCAN+rVV10 gave the saddles' heights over their two ends within 0.008 eV of this program's on average (1.0% of their mean size), and 0.04 eV at worst."], "search": "The learned potential PET-MAD relaxed 56 starts, and then 32 changes to the lowest. Another learned potential relaxed the lowest again. DFT relaxed 5 of the proposed structures.", "reaction": "HCOOH(g) → HCOOH*", "its_energy_eV": {"covered": {"rev-vdW-DF2": -0.62, "r²SCAN+rVV10": -0.87, "optB88-vdW": -0.7, "RPBE": 0.14, "range": "1.01 eV, 173% of their mean size (0.25 eV without RPBE)", "signs": "differ, but only by RPBE's"}, "clean": {"rev-vdW-DF2": -0.84, "r²SCAN+rVV10": -1.02, "optB88-vdW": -0.86, "RPBE": -0.19}}, "rise_from_the_clean_face_eV": {"rev-vdW-DF2": 0.22, "r²SCAN+rVV10": 0.15, "optB88-vdW": 0.16, "RPBE": 0.32, "range": "0.17 eV, 80% of their mean size (0.07 eV without RPBE)", "signs": "agree"}, "in_rev-vdW-DF2": {"bonded": "O to 1 Ru", "bonded_on_the_clean_face": "O to 1 Ru", "bonds_to_the_slab_Å": {"O1–Ru(s)": [2.15]}, "own_bonds_Å": {"O1–C2": 1.24, "C2–H3": 1.1, "C2–O4": 1.31, "O4–H5": 0.99}, "bader_charge_e": 0.08, "bader_charges_e": {"O1": -1.14, "C2": 1.59, "H3": 0.12, "O4": -1.08, "H5": 0.59}, "work_function_eV": {"the_layer_alone": 6.48, "with_it": 5.66}, "wavenumbers_cm-1": "55 77 90 140 219 261 614 669 992 1114 1296 1368 1626 3017 3342", "to_the_nearest_spectators_Å": ["H5–O(l) 2.16", "H5–O(l) 2.53", "H5–O(l) 2.69"], "structure_Å": "O1 0.00 0.00 2.06; C2 -0.06 -0.66 3.10; H3 0.15 -0.17 4.07; O4 -0.36 -1.93 3.25; H5 -0.58 -2.38 2.39; Ru(s) -0.05 -0.15 -0.08; O(l) -1.44 -3.97 1.22; O(l) -2.69 -1.68 1.19; O(l) 1.27 -3.96 1.24"}, "run_times": ["a search for a fragment's layers with the learned potential PET-MAD (82 atoms): 707 s on 16 vCPUs (AMD EPYC).", "anneals by molecular dynamics, and relaxations with a learned potential, and not DFT (76 atoms): 113 s on one shared H100.", "relaxations with a learned potential, and not DFT, 2 runs (76 to 81 atoms): 1 to 2 s each on one shared H100.", "rev-vdW-DF2 relaxation of a slab in our DFT code, 9 runs (76 to 81 atoms): 34 to 824 s each on 16 vCPUs (AMD EPYC, Intel Xeon).", "rev-vdW-DF2 single point on a slab in our DFT code, with a search for lower electronic states, 4 runs (76 to 81 atoms): 18 to 458 s each on 16 vCPUs (AMD EPYC, Intel Xeon).", "a search for a fragment's poses with the learned potential PET-MAD (69 atoms): 489 s on 16 vCPUs (AMD EPYC).", "a search for a fragment's poses among spectators with the learned potential PET-MAD (81 atoms): 349 s on 16 vCPUs (Intel Xeon).", "r²SCAN+rVV10 single point on a slab in our DFT code, with a search for lower electronic states, 2 runs (76 to 81 atoms): 155 to 534 s each on 16 vCPUs (AMD EPYC, Intel Xeon).", "optB88-vdW single point on a slab in our DFT code, with a search for lower electronic states, 2 runs (76 to 81 atoms): 57 to 86 s each on 16 vCPUs (AMD EPYC).", "RPBE single point on a slab in our DFT code, with a search for lower electronic states, 2 runs (76 to 81 atoms): 37 to 69 s each on 16 vCPUs (AMD EPYC, Intel Xeon).", "rev-vdW-DF2 force constants of an adsorbate by finite differences in our DFT code (81 atoms): 689 s on 16 vCPUs (AMD EPYC)."]}